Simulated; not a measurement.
{"formula": "KZnGaF6", "space_group": "Imma", "property": "refractive index and optical absorption", "method": {"name": "r²SCAN by independent particles, moved to HSE06's gap, without excitons, local fields, phonons or spin–orbit coupling", "program": "dft", "known_error": "In our tests on 54 crystals with direct gaps over 1.2 eV, it missed the refractive index measured below the gap by 3% on average, while Abbe numbers were about a quarter too high, and absorption near the edge was often only half the measured."}, "notes": ["The onsets rest on HSE06's gap, which is too narrow in such halides, and leave out excitons, which lower a real edge and so take back part of that error. In our tests on five, that gap lay from 1.5 eV under the measured edge of absorption to 0.3 above it.", "The remaining notes are on the crystal's structure and ground state.", "The gap of a halide in r²SCAN is typically 25 to 35% too narrow, by our tests."], "values": {"refractive_index_at_long_wavelengths": 1.4, "electronic_permittivity": 1.97, "refractive_index_at_589_nm": 1.41, "birefringence_at_long_wavelengths": 0.003, "birefringence_at_589_nm": 0.003, "abbe_number": 97, "onset_of_direct_absorption_at_1_per_μm_eV": 7.73, "onset_above_band_gap_eV": 1.4, "onset_of_direct_absorption_at_10_per_μm_eV": 8.56, "direct_absorption_at_589_nm_per_μm": 0, "efficiency_of_an_ideal_solar_cell_0.5_μm_thick_by_direct_absorption_percent": 0.0}, "structure": {"cell": {"a": 7.083, "b": 7.294, "c": 10.282}, "sites": [["K", "4e", 0, 0.25, 0.5972], ["Zn", "4c", 0.25, 0.25, 0.25], ["Ga", "4a", 0, 0, 0], ["F", "4e", 0, 0.25, 0.332], ["F", "4e", 0, 0.25, 0.9442], ["F", "16j", 0.1908, 0.0424, 0.1222]], "relaxed_in": "r²SCAN", "starting_structure": "a calculated one from the Alexandria database"}, "ground_state": {"method": "r²SCAN", "program": "dft", "energy_above_hull_meV_per_atom": 22, "magnetic_order": "none"}, "notes_on_the_results": {"notes": ["Every transition is moved up by 1.68 eV, which makes the least direct gap 6.33 eV, as in HSE06. That is also its band gap.", "The transition across r²SCAN's least direct gap, at Γ, is forbidden or nearly so: its Kane energy 2|p|²/m is under 0.01 eV. The first transition at that point whose mean Kane energy is 1 eV or more lies 2.10 eV higher.", "Direct absorption that is under 1 per μm, but can still matter in a thick piece, begins at the least direct gap of 6.33 eV.", "The polarisations' onsets lie close together: their spread, from where one reaches 1 per μm to where all do, is 0.07 eV."]}, "run_times": {"this_property": ["HSE06 single point with band energies (18 atoms, 3×3×3 k-mesh, bands at 2 k-points): 14 s on 16 vCPUs (Intel Xeon).", "r²SCAN single point with independent-particle optics (18 atoms, 72 k-points, 36-point k-mesh for the optics, 133 bands, k·p interpolation between the k-points): 46 s on 4 vCPUs (Intel Xeon).", "r²SCAN single point with independent-particle optics (18 atoms, 72 k-points, 1 k-point for the optics, 36 empty bands): 24 s on 4 vCPUs (Intel Xeon).", "Together these used 8.4 vCPU-minutes."]}}